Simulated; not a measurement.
{"subject": "A step of wet etching: the Sn–O bond of SnF₃–OSn(OH)₃, attacked in water by OH⁻, with 3 further water molecules", "context": "The cluster is a free molecule that stands for one site of SnO₂, with no lattice to hold it. A metal starts with at most four neighbours here, fewer than it has in many solids, and so may react far more easily than its film. Its levels include its uptake of water, which is taken to be fast, so they aren't like for like with a nonmetal's. It can take up only the case's own few waters, which it shares with any second metal, so it may still have too few. The etchant is met in TMAH, KOH and ammonia baths. Clusters and etchants are crossed systematically, so this needn't be a workable etch, and one step's rate isn't a film's etch rate.", "cluster_smiles": "[OH][Sn]([OH])([OH])[O:2][Sn:1]([F])([F])[F]", "etchant_smiles": "[OH-:3]", "numbered_atoms": "1 is the centre, 2 leaves it, and 3 or an atom like it attacks. Protons on N, O, S and halogens are free to move, so the names are of the starting forms.", "total_charge": -1, "method": {"search": "A learned potential (OrbMol-v2), with a correction for the solvent that we fitted to DFT, searched at random for the complexes, intermediates and saddles, with protons passing directly or by way of the other molecules. It kept only paths on which the named etchant breaks the named bond, though a water may bind the centre too, and which leave the cluster's other bonds whole. So an attack by another of the molecules, on another bond or on a capping group may be faster. It also left out structures with a further bridge to a metal, which can be much lower. Most of that search ran on a quicker network that we taught to copy the potential, which then refined the lowest. A second search tried more of the waters on each metal, and other ways of sharing them and their protons, at the minima and saddles of the likelier paths, and a third did so again at those that then seemed to decide the barrier. DFT converged those that seemed clearly lower, and ωB97M-V chose among them. B3LYP-D4 binds each of a metal's ligands about 10 kJ/mol more weakly than ωB97M-V. That, and its liking for H₃O⁺, were then allowed for in choosing those forms, the paths and the side wells. All structures are closed shells, so no path by way of radicals, or of the solid's own electrons and holes, was searched.", "structures_and_vibrations": "B3LYP-D4 in PySCF, in a C-PCM continuum of water with SMD's radii (but at least 2 Å for metals), then converged the lowest candidates, followed each saddle downhill to both its ends by relaxations in short steps, and gave the vibrations, by differences of its forces. Its basis is def2-SVP on H to F, and def2-TZVP on heavier atoms without the main groups' f functions, with diffuse functions on N, chalcogens and halogens. Every structure, vibration and energy here is from DFT or beyond. ", "energies": "Final energies are single points by PySCF, in the def2-TZVPD basis with density fitting, in SMD's continuum of water at 25 °C, with SMD18's radii for Br and I and at least 2 Å for each metal. Elements past Kr have def2's scalar-relativistic core potentials, and there is no other relativity, no spin–orbit coupling and no counterpoise correction. The second continuum is C-PCM, with 1.2 times the van der Waals radii (1.32 Å for H, and at least 2.4 Å for metals) and no surface tensions. The values in a vacuum are on the same structures. There most ions with two or more negative charges don't bind their last electrons, which only the basis holds in. CCSD(T) is a composite estimate of its basis limit in a vacuum, with ωB97M-V's solvation energy added: Hartree–Fock in quadruple zeta, MP2's correlation extrapolated from triple and quadruple zeta (both by PySCF), and Psi4's DLPNO-CCSD(T) less its local MP2 in triple zeta, with its normal cut-offs, but for a tight one on pairs and looser ones on triples. The bases are jun-cc-pV(n+d)Z for H, B to F and Al to Cl, cc-pwCVnZ for the d block, and aug-cc-pwCVnZ less its highest diffuse shell for the heavier p block, with core potentials from Cu on. The d block's outer cores and the heavier p block's d shells are correlated, and other cores are frozen. On 14 small reactions of ours, the local approximation was 0.014 eV (0.6% of their mean size) from canonical CCSD(T) on average, and at most 0.04 eV (3%), and bound every complex a little too weakly.", "charges_and_bond_orders": "Charges, Wiberg's bond orders (both in intrinsic atomic orbitals) and frontier levels are ωB97M-V's in SMD. Atoms are numbered by their lines in that point's own structure, and angles are in degrees.", "free_energies": "A free energy adds to each method's energy the zero-point and thermal terms of a rigid rotor and harmonic oscillator, with Grimme's free-rotor entropy for soft modes, at 1 mol/L. Each state is the lowest arrangement that was found for it, with no symmetry number or entropy of conformers, so values are for one bond. Changes of conformer and of hydrogen bonds, the moves of protons away from an intermediate's centre or within the reactants' and products' complexes, and a metal's uptake of water are all taken to be fast.", "barriers_and_rates": "The barrier is the largest rise in free energy along the path, from the separate reactants, their complex, or any intermediate that is reached before that rise's top. B3LYP-D4, with estimated thermal terms, judges which minima off the path are so reached. But where such a minimum seemed deep enough to raise the barrier, and its way in lay within about 30 kJ/mol of that top, ωB97M-V at 25 °C settles it for all methods. Every method's barrier is along the path that is lowest by ωB97M-V, which needn't be its own lowest. Rates are Eyring's, with no tunnelling or recrossing. The continuum is that of pure water at 25 °C at every temperature, which is a rough stand-in for a hot or concentrated bath, and its own entropy is counted in the energy. Bringing molecules together costs a gas's entropy here, so a barrier from the separate reactants probably grows too fast with temperature, by roughly 15 kJ/mol in 100 K, and these rates give no reliable activation energy."}, "known_errors": "These calculations missed their check against measurements, in every method. On 31 measured rates of molecules in water, ωB97M-V's barriers are 13 kJ/mol (17%) off on average, which is over a hundredfold in rate. It orders 49 of 53 clearly different pairs of molecules' rates rightly, but its differences are about as far off as the measured ones are large. Against 19 etch rates of Si, Ge and their compounds, each taken as one site's barrier, it's 27 kJ/mol (30%) off, and orders only 16 of 21 clear pairs rightly, so it doesn't predict selectivities. Its 22 activation energies are 30 kJ/mol (51%) too low on average. No molecule tested an oxidation, fluoride's attack on Si, or any bond of Si or Ge but Si–O, and nothing tested HfO₂, ZrO₂, a low-k film or any III–V compound but AlN. For metals, ωB97M-V's barriers are 15 kJ/mol (29%) too low on average for eight exchanges on dissolved Al and Ga. Against nine etch rates of metals' oxides they are 44 (54%) too low, and order only 8 of 14 clear pairs rightly. Water's own path also runs in such a bath, so a barrier above water's doesn't mean that this etchant slows the step. In our own tests, three new searches in place of the one, with an earlier and less thorough way of following them up, moved 102 barriers by 4 kJ/mol (6%) on average, 13 of them by over 10, and by at most 26. Converging and vibrating the structures again in a triple-zeta basis on every atom moved 21 smaller cases' barriers by 1.2 kJ/mol (1.4%) on average, and by at most 4. The forces leave out the grid's response. Adding it, on a finer grid, moved 34 structures' free energies by 0.3 kJ/mol on average (0.4% of a typical barrier), and by at most 3.", "separate_reactants": {"about": "The zero of every level is the cluster alone at 1 mol/L, and the etchant together with its waters at 1 mol/L, each in the continuum. Its metal has taken up no more water there, so the other levels include any that it then binds.", "cluster": {"centre": "Sn6", "centre's_charge": 2.23, "centre's_neighbours": [{"atoms": "Sn6–O5", "group": "O(Sn), which leaves", "length_ang": 1.921, "bond_order": 0.82, "charge": -1.0, "hydrogen_bonds_accepted": 0}, {"atoms": "Sn6–F7", "group": "F", "length_ang": 1.934, "bond_order": 0.6, "charge": -0.6, "hydrogen_bonds_accepted": 0, "angle_from_the_leaving_atom": 111}, {"atoms": "Sn6–F8", "group": "F", "length_ang": 1.937, "bond_order": 0.59, "charge": -0.61, "hydrogen_bonds_accepted": 0, "angle_from_the_leaving_atom": 116}, {"atoms": "Sn6–F9", "group": "F", "length_ang": 1.938, "bond_order": 0.59, "charge": -0.61, "hydrogen_bonds_accepted": 0, "angle_from_the_leaving_atom": 116}], "highest_filled_eV": -11.684, "lowest_empty_eV": -1.224, "imaginary_modes_counted_as_real_per_cm": ["17i"]}, "etchant_with_its_waters": {"molecules": "OH⁻ + 3 H₂O", "highest_filled_eV": -9.85}}, "mechanism": "hydrolysis, in which the metal's uptake of water isn't counted as a step of its own", "lowest_path_found": [{"point": "the reactants' complex", "molecules": "Sn₂H₁₀O₈F₃⁻", "free_energy_at_25_C_kJ_per_mol": {"ωB97M-V": -248.8, "PBE0-D3(BJ)": -223.6, "r²SCAN-D4": -255.7, "LC-ωPBE-D3(BJ)": -240.0, "ωB97M-V in C-PCM": -279.1}, "energy_without_thermal_terms_by_ωB97M-V_kJ_per_mol": -341.8, "centre": "Sn6", "centre's_charge": 2.06, "centre's_neighbours": [{"atoms": "Sn6–O5", "group": "OH(Sn), which leaves", "length_ang": 2.13, "bond_order": 0.39, "charge": -0.86, "hydrogen_bonds_accepted": 0}, {"atoms": "Sn6–F7", "group": "F", "length_ang": 2.01, "bond_order": 0.46, "charge": -0.68, "hydrogen_bonds_accepted": 0, "angle_from_the_leaving_atom": 87}, {"atoms": "Sn6–F8", "group": "F", "length_ang": 2.012, "bond_order": 0.47, "charge": -0.68, "hydrogen_bonds_accepted": 0, "angle_from_the_leaving_atom": 177}, {"atoms": "Sn6–F9", "group": "F", "length_ang": 2.012, "bond_order": 0.46, "charge": -0.68, "hydrogen_bonds_accepted": 0, "angle_from_the_leaving_atom": 89}, {"atoms": "Sn6–O10", "group": "OH", "length_ang": 2.059, "bond_order": 0.51, "charge": -0.89, "hydrogen_bonds_accepted": 1, "angle_from_the_leaving_atom": 89}, {"atoms": "Sn6–O13", "group": "OH", "length_ang": 2.054, "bond_order": 0.51, "charge": -0.89, "hydrogen_bonds_accepted": 1, "angle_from_the_leaving_atom": 87}]}, {"point": "saddle 1", "what": "Between the two ends of its descents, Sn6–O5 breaks.", "unstable_mode_per_cm": "51i", "that_mode_mostly_changes": ["O5–Sn6"], "free_energy_at_25_C_kJ_per_mol": {"ωB97M-V": -179.3, "PBE0-D3(BJ)": -155.5, "r²SCAN-D4": -182.6, "LC-ωPBE-D3(BJ)": -166.8, "ωB97M-V in C-PCM": -202.5}, "energy_without_thermal_terms_by_ωB97M-V_kJ_per_mol": -274.6, "centre": "Sn6", "centre's_charge": 2.1, "centre's_neighbours": [{"atoms": "Sn6–O5", "group": "OH(Sn), which leaves", "length_ang": 3.352, "bond_order": 0.03, "charge": -0.96, "hydrogen_bonds_accepted": 0}, {"atoms": "Sn6–F7", "group": "F", "length_ang": 2.005, "bond_order": 0.48, "charge": -0.67, "hydrogen_bonds_accepted": 0, "angle_from_the_leaving_atom": 95}, {"atoms": "Sn6–F8", "group": "F", "length_ang": 1.969, "bond_order": 0.53, "charge": -0.65, "hydrogen_bonds_accepted": 0, "angle_from_the_leaving_atom": 172}, {"atoms": "Sn6–F9", "group": "F", "length_ang": 2.03, "bond_order": 0.42, "charge": -0.64, "hydrogen_bonds_accepted": 1, "angle_from_the_leaving_atom": 85}, {"atoms": "Sn6–O10", "group": "OH", "length_ang": 1.996, "bond_order": 0.63, "charge": -0.87, "hydrogen_bonds_accepted": 1, "angle_from_the_leaving_atom": 73}, {"atoms": "Sn6–O13", "group": "OH", "length_ang": 1.988, "bond_order": 0.67, "charge": -0.91, "hydrogen_bonds_accepted": 1, "angle_from_the_leaving_atom": 59}]}, {"point": "the products' complex", "molecules": "SnH₄O₃F₃⁻ + SnH₆O₅", "free_energy_at_25_C_kJ_per_mol": {"ωB97M-V": -206.3, "PBE0-D3(BJ)": -188.8, "r²SCAN-D4": -214.2, "LC-ωPBE-D3(BJ)": -198.9, "ωB97M-V in C-PCM": -233.6}, "energy_without_thermal_terms_by_ωB97M-V_kJ_per_mol": -301.3, "centre": "Sn6", "centre's_charge": 2.06, "centre's_neighbours": [{"atoms": "Sn6–O5", "group": "OH(Sn), which leaves", "length_ang": 6.165, "bond_order": 0, "charge": -0.96, "hydrogen_bonds_accepted": 0}, {"atoms": "Sn6–F7", "group": "F", "length_ang": 2.011, "bond_order": 0.47, "charge": -0.69, "hydrogen_bonds_accepted": 0}, {"atoms": "Sn6–F8", "group": "F", "length_ang": 2.01, "bond_order": 0.46, "charge": -0.68, "hydrogen_bonds_accepted": 0}, {"atoms": "Sn6–F9", "group": "F", "length_ang": 2.011, "bond_order": 0.46, "charge": -0.68, "hydrogen_bonds_accepted": 0}, {"atoms": "Sn6–O10", "group": "OH₂", "length_ang": 2.202, "bond_order": 0.33, "charge": -0.73, "hydrogen_bonds_accepted": 0}, {"atoms": "Sn6–O12", "group": "OH", "length_ang": 2.041, "bond_order": 0.53, "charge": -0.89, "hydrogen_bonds_accepted": 1}, {"atoms": "Sn6–O13", "group": "OH", "length_ang": 2.032, "bond_order": 0.56, "charge": -0.92, "hydrogen_bonds_accepted": 1}]}], "barrier": {"at_25_C_kJ_per_mol": {"ωB97M-V": 69.5, "PBE0-D3(BJ)": 68.1, "r²SCAN-D4": 73.2, "LC-ωPBE-D3(BJ)": 73.2, "ωB97M-V in C-PCM": 76.6}, "range_over_the_methods_kJ_per_mol": 8.5, "that_range_as_percent_of_ωB97M-V's_barrier": 12, "by_ωB97M-V_it_runs": "from the reactants' complex to saddle 1", "its_parts_by_ωB97M-V_kJ_per_mol": {"energy_in_a_vacuum": 26.3, "the_continuum": 40.8, "zero_point_energy": 1.7, "thermal_enthalpy": -0.7, "minus_T_times_entropy": 1.3}, "the_same_rise_by_the_structures'_B3LYP-D4_kJ_per_mol": 75.6}, "rates": [{"celsius": 25, "barrier_by_ωB97M-V_kJ_per_mol": 69.5, "log10_of_the_rate_per_second_with_1_mol_per_L_of_etchant": {"ωB97M-V": 0.6, "PBE0-D3(BJ)": 0.9, "r²SCAN-D4": 0.0, "LC-ωPBE-D3(BJ)": 0.0, "ωB97M-V in C-PCM": -0.6}}, {"celsius": 80, "barrier_by_ωB97M-V_kJ_per_mol": 69.9, "log10_of_the_rate_per_second_with_1_mol_per_L_of_etchant": {"ωB97M-V": 2.5, "PBE0-D3(BJ)": 2.7, "r²SCAN-D4": 2.0, "LC-ωPBE-D3(BJ)": 2.0, "ωB97M-V in C-PCM": 1.5}}], "net_reaction": {"about": "That bond's reaction with the neutral reagent, between separate molecules in the continuum with no explicit water, each at 1 mol/L but for water, which is pure. Against eight measured equilibria, ωB97M-V's net reactions are 28 kJ/mol (109%) too favourable for the four in which HF replaces a borate's OH, and 6 (47%) off on average for the rest.", "smiles": "O + [OH][Sn]([OH])([OH])[O][Sn]([F])([F])[F] >> [OH][Sn]([F])([F])[F] + [OH][Sn]([OH])([OH])[OH]", "free_energy_at_25_C_kJ_per_mol": {"ωB97M-V": -9.1, "PBE0-D3(BJ)": -9.3, "r²SCAN-D4": -9.8, "LC-ωPBE-D3(BJ)": -7.4, "CCSD(T)": -6.1, "ωB97M-V in C-PCM": -7.6}, "energy_without_thermal_terms_by_ωB97M-V_kJ_per_mol": 14.5}, "starts_in_the_search": 12196, "series": ["MF₃–OM(OH)₃, in which what changes is the element M", "SnF₃–OSn(OH)₃ with each etchant"], "structures_ang": {"the separate cluster": ["O 1.405 0.342 2.378", "Sn 0.069 -0.420 1.141", "O -1.552 -0.878 2.164", "O 0.621 -1.930 -0.001", "O -0.396 0.989 -0.194", "Sn -0.381 1.027 -2.115", "F -0.782 2.805 -2.762", "F -1.673 -0.108 -3.007", "F 1.302 0.576 -2.963", "H 2.211 0.614 1.904", "H -1.670 -0.295 2.935", "H 0.848 -2.720 0.520"], "the reactants' complex": ["O -3.018 -0.107 0.209", "Sn -1.311 0.979 0.156", "O -1.552 1.810 1.989", "O -1.911 2.523 -1.015", "O -0.318 -0.714 0.958", "Sn 1.429 -1.851 0.518", "F 1.758 -1.904 2.500", "F 3.085 -2.948 0.197", "F 0.334 -3.529 0.715", "O 0.964 -1.752 -1.486", "O -0.776 0.065 -1.766", "O 0.737 1.799 0.087", "O 2.432 -0.063 0.388", "H -3.747 0.393 -0.191", "H 0.917 2.302 -0.725", "H -2.194 3.267 -0.460", "H -0.767 2.319 2.243", "H -0.466 0.709 -2.425", "H 0.629 -2.600 -1.817", "H 1.480 1.082 0.174", "H 3.108 -0.080 -0.308", "H -0.063 -0.688 -1.715", "H -0.750 -1.009 1.775"], "saddle 1": ["O 2.015 2.492 -0.671", "Sn 0.601 1.665 0.548", "O -0.568 1.218 -1.372", "O -1.164 0.600 1.463", "O 1.419 -0.182 0.459", "Sn -0.567 -2.652 -0.632", "F 0.465 -4.127 0.252", "F -1.739 -3.960 -1.523", "F -1.643 -1.163 -1.494", "O -1.314 -2.007 1.102", "O 1.331 2.051 2.403", "O -0.593 3.300 0.700", "O 0.976 -2.038 -1.725", "H 1.839 3.437 -0.796", "H 1.735 -2.635 -1.610", "H -1.224 -0.394 1.323", "H -0.989 0.319 -1.430", "H 2.017 1.408 2.639", "H -0.923 -2.483 1.855", "H 0.005 1.297 -2.153", "H -2.028 0.975 1.224", "H -1.102 3.420 -0.115", "H 1.452 -0.540 -0.447"], "the products' complex": ["O -0.321 1.937 -0.389", "Sn 1.336 1.376 0.995", "O 2.185 0.291 -0.428", "O -0.193 0.423 1.925", "O 2.764 0.952 2.368", "Sn -1.370 -1.773 -1.305", "F -2.183 -1.912 -3.139", "F -3.074 -2.483 -0.507", "F -0.691 -3.663 -1.422", "O -0.608 -1.855 0.760", "O 1.614 3.348 1.180", "O -2.005 0.137 -0.968", "O 0.387 -1.015 -1.988", "H -0.015 2.301 -1.236", "H 0.225 -2.347 0.853", "H 0.051 0.223 2.844", "H 1.502 -0.154 -0.998", "H 0.953 3.849 0.675", "H -0.466 -0.958 1.224", "H -1.005 1.195 -0.616", "H -2.791 0.170 -0.401", "H 0.888 -1.690 -2.470", "H 2.818 1.649 3.041"]}, "run_times": ["search by a learned potential (OrbMol-v2) plus a model of solvation, 6 runs (11 to 23 atoms): 78 to 1,191 s each on 16 vCPUs (AMD EPYC, Intel Xeon).", "convergence of saddles, with the descents to their ends, by B3LYP-D4 in C-PCM water, in PySCF, 2 runs (23 atoms): 675 to 770 s each on 8 vCPUs (AMD EPYC, Intel Xeon).", "relaxation of the lowest candidates by B3LYP-D4 in C-PCM water, in PySCF, 4 runs (12 to 23 atoms): 391 to 427 s each on 8 vCPUs (AMD EPYC, Intel Xeon).", "vibrations by B3LYP-D4 in C-PCM water, in PySCF, 5 runs (12 to 23 atoms): 161 to 1,027 s each on 16 vCPUs (AMD EPYC).", "def2-TZVPD single points in PySCF, in four functionals in SMD water, and in ωB97M-V also in C-PCM and a vacuum, 5 runs (23 atoms): 557 to 693 s each on 8 vCPUs (AMD EPYC, Intel Xeon).", "relaxation of the lowest candidates by B3LYP-D4 in C-PCM water, in PySCF, 4 runs (3 to 11 atoms): 17 to 108 s each on 4 vCPUs (AMD EPYC).", "vibrations by B3LYP-D4 in C-PCM water, in PySCF, 4 runs (3 to 11 atoms): 7 to 149 s each on 4 vCPUs (AMD EPYC, Intel Xeon).", "search by a learned potential (OrbMol-v2) plus a model of solvation, 3 runs (3 to 9 atoms): 10 to 143 s each on 4 vCPUs (AMD EPYC).", "def2-TZVPD single points in PySCF, in four functionals in SMD water, and in ωB97M-V also in C-PCM and a vacuum, 5 runs (3 to 12 atoms): 18 to 264 s each on 4 vCPUs (AMD EPYC, Intel Xeon)."]}